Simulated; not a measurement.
{"formula": "Rb2PaPuO6", "space_group": "P4/mmm", "property": "magnetic ground state among collinear orders", "method": {"name": "r²SCAN+U (U = 1 eV on Pu)", "program": "dft", "known_error": "Our tests don't give its error for the magnetic order of a compound of Np or Pu, and it can choose the wrong order, or give one to a crystal that really has none."}, "notes": ["The moments are spins alone, and a site's is that within a sphere whose radius is about 0.4 of its atom's shortest bond.", "A label such as O3 counts that element's sites, in the structure's order.", "The values with spin–orbit coupling rest on a further run, with no atom moved and the spins started along c. All the others leave it out. A small change in an actinide's spin doesn't show that the coupling matters little.", "Few compounds of Pa have been made, so a missing competing phase is likelier than usual.", "The moments on plutonium are the spins alone, without the orbital moment, which opposes the spin and is usually as large or larger. The real moments on plutonium, and their order, may be quite different, or they may vanish.", "With spin–orbit coupling a gap in r²SCAN+U is usually too narrow, so it needn't be nearer the real one than the gap without."], "caution": "Some of these results are doubtful; see the notes after them.", "values": {"magnetic_order": "antiferromagnetic", "kind_of_order_is_decided_in_this_method": true, "net_moment_μB_per_formula_unit": 0.0, "site_moments_μB": {"Pu": [2.81, -2.81], "O3": [0.04, -0.04]}, "with_spin_orbit": {"sizes_of_spin_moments_μB": {"Pu": 2.62}}, "without_it_on_the_same_k_points": {"sizes_of_spin_moments_μB": {"Pu": 2.81}}, "list_of_orders": [{"order": "the ground state's order (spins opposed in all of the Pu–Pu pairs at 4.34 Å and all at 8.67 Å)", "energy_meV_per_magnetic_atom": -31}, {"order": "spins opposed in all of the Pu–Pu pairs at 4.34 Å and none at 8.67 Å", "energy_meV_per_magnetic_atom": -30}, {"order": "spins opposed in half of the Pu–Pu pairs at 4.34 Å and all at 8.67 Å", "energy_meV_per_magnetic_atom": -15.0}, {"order": "spins opposed in half of the Pu–Pu pairs at 4.34 Å and none at 8.67 Å", "energy_meV_per_magnetic_atom": -14.1}, {"order": "parallel spins", "energy_meV_per_magnetic_atom": 0}]}, "structure": {"cell": {"a": 4.342, "c": 8.67}, "sites": [["Rb", "2g", 0, 0, 0.2562], ["Pa", "1c", 0.5, 0.5, 0], ["Pu", "1d", 0.5, 0.5, 0.5], ["O", "2e", 0, 0.5, 0.5], ["O", "2f", 0, 0.5, 0], ["O", "2h", 0.5, 0.5, 0.2533]], "relaxed_in": "r²SCAN+U (U = 1 eV on Pu)", "starting_structure": "a calculated one from the Alexandria database"}, "ground_state": {"method": "r²SCAN+U", "program": "dft", "energy_above_hull_meV_per_atom": 22}, "notes_on_the_results": {"notes": ["By their coarse meshes of k-points, the list's energies can be several meV off.", "Spins are opposed in all of the Pu–Pu pairs at 4.34 Å and in none at 6.14 Å. The spins form alternating (111) layers, 2.9 Å apart. The pairs that O bridges at over 140° are Pu–O–Pu at 4.34 Å (180°), all opposed.", "This is the lowest state found from seven collinear starts. The list's distances and energies, per Pu, are from rougher runs with fewer k-points, on the structure relaxed from parallel spins. With the full k-points, and relaxed only where that promised a gain, this state lies 31 meV per Pu below parallel spins. Relaxing this order promised next to no gain, so its structure is the one to which the parallel start relaxed. The list leaves out further states, from −0.9 up.", "The electrons with a U may settle in several states, and this is the lowest that a search found in this cell. A run that starts from free atoms' orbitals, with high parallel spins, ends instead in a metal. That lies 44 meV per atom above the lowest state that a search of the orbitals finds, with both on a starting guess that a learned potential had relaxed and DFT hadn't."]}}